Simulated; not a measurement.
{"formula": "Sc6Fe2Bi", "space_group": "Immm", "property": "magnetic ground state among collinear orders", "method": {"name": "r²SCAN", "program": "dft", "known_error": "On metals of V to Ni other than oxides and halides in our tests, it told rightly whether a magnet has a net moment or is an antiferromagnet in 82 of 96, made strong magnets' net moments 14% too large on average, and gave moments to 13 of 22 that have no magnetic order. Its competing phases and elements may have used any of our builds. Put on one zero, their energies agreed within 0.13 meV per atom in nine of ten, but about one magnetic run in fifty ended in another state."}, "notes": ["The moments are spins alone, and a site's is that within a sphere whose radius is about 0.4 of its atom's shortest bond.", "A label such as Sc1 counts that element's sites, in the structure's order.", "The values with spin–orbit coupling rest on a further run, with no atom moved and the spins started along c. All the others leave it out.", "Moments that are too large can reverse the polarisation's sign, as they do in iron.", "r²SCAN puts the magnetic metals Cr, Fe and Co too low in energy beside many of their compounds, so one that has been made can seem unstable, most of all where that element is among its competing phases.", "In our tests r²SCAN made most magnetic metals' net moments too large, a few by over half. A weak moment can be several times too large, and even a large one may not be real."], "caution": "Some of these results are doubtful; see the notes after them.", "values": {"magnetic_order": "ferromagnetic", "kind_of_order_is_decided_in_this_method": false, "net_moment_μB_per_formula_unit": 1.33, "magnetisation_T": 0.08, "site_moments_μB": {"Sc1": -0.26, "Sc2": -0.22, "Sc3": -0.24, "Fe1": 2.05, "Fe2": 1.97}, "spin_polarisation_at_fermi_level_percent": -16, "with_spin_orbit": {"sizes_of_spin_moments_μB": {"Sc": 0.25, "Fe": 2.0}, "net_spin_moment_μB_per_formula_unit": 1.27}, "without_it_on_the_same_k_points": {"sizes_of_spin_moments_μB": {"Sc": 0.25, "Fe": 2.0}, "net_spin_moment_μB_per_formula_unit": 1.26}, "list_of_orders": [{"order": "parallel spins", "energy_meV_per_magnetic_atom": 0}, {"order": "spins opposed in none of the Fe2–Fe2 pairs at 2.15 Å, none of the Fe1–Fe1 pairs at 2.17 Å, none of the Fe1–Fe2 pairs at 3.81 Å, half at 5.78 Å and all of the Fe1–Fe1 pairs at 6.80 Å", "energy_meV_per_magnetic_atom": 2.0}, {"order": "spins opposed in none of the Fe2–Fe2 pairs at 2.15 Å, none of the Fe1–Fe1 pairs at 2.17 Å, none of the Fe1–Fe2 pairs at 3.81 Å, half at 5.78 Å and none of the Fe1–Fe1 pairs at 6.80 Å", "energy_meV_per_magnetic_atom": 7.6}, {"order": "spins opposed in all of the Fe2–Fe2 pairs at 2.15 Å, none of the Fe1–Fe1 pairs at 2.17 Å, none of the Fe1–Fe2 pairs at 3.81 Å, half at 5.78 Å and all of the Fe1–Fe1 pairs at 6.80 Å", "energy_meV_per_magnetic_atom": 52}]}, "structure": {"cell": {"a": 8.98, "b": 9.089, "c": 9.448}, "sites": [["Sc", "8l", 0, 0.2008, 0.1876], ["Sc", "8m", 0.2768, 0, 0.2377], ["Sc", "8n", 0.3126, 0.2837, 0], ["Fe", "4e", 0.1211, 0, 0], ["Fe", "4i", 0, 0, 0.3864], ["Bi", "2b", 0, 0.5, 0.5], ["Bi", "2d", 0.5, 0, 0.5]], "relaxed_in": "r²SCAN", "starting_structure": "a calculated one from the Alexandria database"}, "ground_state": {"method": "r²SCAN", "program": "dft", "energy_above_hull_meV_per_atom": 73}, "notes_on_the_results": {"notes": ["By their coarse meshes of k-points, the list's energies can be several meV off.", "The polarisation is averaged over about 0.1 eV, and is negative since it favours the minority spin.", "The magnetic order is undecided, since the lowest states are too close to rank with confidence. One of them has opposed spins and no net moment, and the values are for another. The opposed moments on Sc are too small to count in the order's name, and over 0.5 μB they would make it ferrimagnetic.", "This is the lowest state found from 25 collinear starts. The list's distances and energies, per Fe, are from rougher runs with fewer k-points, on the structure relaxed from parallel spins. With the two compared states relaxed and with the full k-points, the best other state lies within 0.1 meV per Fe of it. The list leaves out further states, from +29 up."]}}